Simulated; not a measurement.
{"material": "amorphous SiO₂/largely crystalline HfO₂ with an oxide layer of 50% Mg and 50% V, at 3.6×10¹⁴ cations/cm²", "family": "thinner and thicker dipole layers between amorphous silica and largely crystalline hafnia", "design": {"dopant": "V", "codopant": "Mg", "share": 50, "cations": 4}, "added_cations_1e14_per_cm2": {"Mg": 1.81, "V": 1.81}, "method": "Learned potentials made this structure. NEP89 quenched the two films, and PET-MAD relaxed them, and then, with every mass set to 25 u, melted the middle of the stack at 5000 K, held it at 3200 K for 4.5 ps, cooled it to 1400 K in 9 ps and then to 100 K, and relaxed it. r²SCAN at 500 eV (PAW, Γ point, dipole correction) then relaxed it for up to 12 steps, towards 0.12 eV/Å. Atoms tagged 0 stayed where the potentials put them, and those tagged 2 moved as one body. The undoped stacks' and crystalline oxides' values were calculated beforehand in the DFT code, with the same PAW files. A threshold shift is the vacuum step of a blank, which is the same stack with a layer of HfO₂, less this stack's. The blank's layer has as many cations as this one. What HSE06 adds to the blank is taken from a blank with eight. No cell was tested for whether bonds still join the silica to the hafnia.", "check_against_measurements": "At this dose the method failed its check. With La, Al and Y, mean shifts from the blank were 0.165 V off, where predicting no shift gives 0.166, though the three came out in the measured order. From the stack with no layer, which wasn't the check's zero, they were 0.05 V off. The measured values were interpolated or scaled from other doses, and the other elements and quantities are unchecked at this one. Measured with Mg alone, in other stacks: −0.2 V (Ritzenthaler et al., ICICDT 2015) and −0.5 V (Sato et al., VLSI Symposium 2008), both at unknown doses. No measured shift was compared for V.", "limits": "There is no silicon channel, gate metal or fixed charge, and the layer was put at the interface by hand. The potentials have no explicit long-range electrostatics. PET-MAD's energies favour large dipoles more than r²SCAN's do, so it probably exaggerates differences between layers. The slab's free faces can set its gap. The melt's height is fixed by an assumed volume for each oxide, which the added thickness mostly repeats.", "note": "This is one small glass. Its step scatters from glass to glass by 0.6 to 1.2 V, depending on the layer, so only the mean of many is a prediction. A state's shares are as the DFT code divides it among the atoms, and another division would give other shares.", "zero_of_the_shifts": "The blank only adds HfO₂ to HfO₂, which should shift nothing, yet its vacuum step lies 0.21 ± 0.05 V from that of the stack with no layer, for an unknown cause. So the zero of these shifts is unsure by about that much, and those from the blank were mostly more negative than the measured ones. This layer's mean shift is negative from the blank and positive from the stack with no layer, so the calculation doesn't show which way it moves a threshold.", "threshold_shift_of_all_cells_V": {"mean": -0.188, "standard_error": 0.069, "cells": 125, "mean_from_the_stack_with_no_layer": 0.022}, "r2SCAN": {"vacuum_step_hafnia_less_silica_eV": -1.843, "slab_gap_eV": 2.28, "highest_filled_state_shares": {"Si": 0.04, "O": 0.95, "Hf": 0.0, "V": 0.0, "Mg": 0.01}, "lowest_empty_state_shares": {"Si": 0.0, "O": 0.27, "Hf": 0.05, "V": 0.69, "Mg": 0.0}, "threshold_shift_V": 0.522, "largest_force_left_eV_per_angstrom": 0.112, "dopants": {"Mg": {"effective_coordination_number": 3.3, "oxygen_bond_angstrom": 1.994, "share_of_its_oxygens_on_Si": 0.83, "share_of_its_oxygens_on_Hf": 0.33}, "V": {"effective_coordination_number": 3.74, "oxygen_bond_angstrom": 1.695, "share_of_its_oxygens_on_Si": 0.12, "share_of_its_oxygens_on_Hf": 0.75}}, "Si_O_Si_bridges": 43, "oxygens_on_one_Si": 10, "O_O_bonds": 0}, "structure_from_the_learned_potentials": {"cell_angstrom": [10.5, 10.5, 28.0], "elements": "Si Si O O O O Si Si O Si Si Si O O Si O O O O O Si Si Si O Si Si O O Si Si O Si O O O O O Si Si O O O O O O O O O O O Si O Si O O O Si O O O Si O O O O O O O O Si Si O O O O O Hf Hf Hf O O O Hf O O O O O Hf O Hf O Hf O O O O Hf O O Hf O Hf Hf Hf O O Hf Hf O Hf O O O O O Hf O O O O O Hf Hf Hf O Hf O Hf O O O O O O Hf O O O O O Hf O Hf O V O Mg O O O O V Mg O", "tags": "11101110100010000010101010011111000100001110011001001010010111100110010111211111121212222121212112221222111211222212111221212112221111222222112111111111111", "positions_angstrom": [[10.428, 10.265, 11.149], [8.161, 1.001, 9.256], [1.934, 5.74, 9.664], [2.651, 1.291, 7.301], [2.232, 1.977, 13.133], [9.831, 8.797, 11.475], [3.369, 8.197, 12.488], [8.625, 1.405, 6.192], [8.786, 6.304, 11.504], [2.862, 2.906, 7.232], [1.826, 6.92, 8.585], [10.411, 3.842, 6.142], [3.967, 6.691, 12.444], [6.499, 3.457, 7.465], [7.624, 4.631, 7.509], [4.256, 3.054, 6.31], [7.015, 5.874, 6.685], [8.949, 10.359, 5.769], [7.714, 8.082, 12.99], [7.37, 8.236, 5.644], [8.487, 7.886, 11.575], [3.783, 0.12, 7.339], [2.852, 4.474, 9.993], [3.461, 9.398, 6.308], [7.521, 7.104, 14.305], [7.291, 8.768, 8.85], [8.755, 1.414, 7.835], [3.413, 7.501, 17.427], [0.945, 3.698, 15.226], [8.483, 3.708, 10.075], [8.948, 5.621, 18.59], [4.688, 5.303, 12.086], [2.096, 7.242, 5.439], [6.136, 8.044, 7.96], [7.091, 1.838, 5.706], [3.995, 4.139, 13.054], [9.135, 4.276, 7.055], [0.604, 6.722, 5.926], [6.324, 7.329, 6.496], [3.176, 3.6, 8.69], [10.288, 2.565, 14.951], [10.194, 7.008, 14.001], [7.556, 2.347, 9.886], [7.843, 4.937, 9.073], [9.776, 2.42, 5.56], [7.509, 8.154, 10.309], [1.665, 8.32, 9.347], [1.421, 3.504, 6.725], [3.222, 7.095, 7.761], [10.024, 3.386, 9.893], [3.409, 7.758, 6.283], [8.639, 8.682, 7.891], [7.868, 5.262, 12.36], [4.869, 7.239, 5.774], [3.655, 9.009, 11.122], [10.0, 7.893, 5.661], [8.78, 8.806, 6.242], [1.472, 10.465, 10.505], [7.026, 10.352, 9.098], [8.286, 3.866, 11.722], [2.488, 3.502, 12.88], [6.265, 5.406, 12.121], [2.087, 3.68, 11.244], [5.224, 0.85, 7.114], [3.758, 9.966, 8.8], [1.381, 4.364, 13.784], [4.286, 4.895, 10.575], [0.204, 5.249, 5.305], [0.657, 6.54, 7.543], [2.657, 9.475, 9.924], [5.748, 2.313, 6.593], [9.44, 0.42, 10.055], [6.45, 10.035, 14.709], [3.489, 4.617, 17.907], [7.954, 2.586, 22.689], [0.578, 9.496, 14.802], [8.703, 2.071, 16.043], [5.364, 4.452, 18.541], [4.087, 3.539, 16.038], [8.931, 8.882, 17.997], [6.257, 2.648, 19.128], [2.704, 6.091, 22.683], [7.424, 9.314, 16.698], [10.395, 2.589, 22.632], [3.841, 10.028, 18.664], [7.956, 6.085, 22.684], [2.697, 9.59, 22.687], [10.349, 7.842, 20.675], [9.1, 7.838, 22.262], [1.205, 2.598, 19.011], [6.513, 9.586, 21.162], [3.939, 1.952, 17.703], [9.101, 0.835, 22.264], [5.592, 8.43, 16.72], [7.626, 4.332, 20.873], [5.95, 6.844, 14.552], [9.052, 0.158, 16.208], [3.847, 0.837, 22.262], [5.099, 0.836, 20.677], [7.629, 0.834, 20.876], [4.313, 7.459, 15.344], [5.1, 7.835, 20.675], [3.847, 7.839, 22.259], [3.85, 4.338, 22.264], [5.409, 0.919, 18.562], [5.91, 3.889, 16.749], [0.527, 4.688, 16.491], [1.264, 6.091, 21.156], [2.217, 0.917, 18.348], [5.937, 6.305, 18.953], [6.514, 6.085, 21.161], [7.628, 7.837, 20.874], [5.099, 4.336, 20.679], [10.351, 0.837, 20.676], [1.057, 9.763, 18.849], [10.396, 6.09, 22.629], [0.193, 9.561, 16.892], [7.327, 2.173, 14.572], [3.87, 8.792, 13.895], [2.377, 7.841, 20.868], [2.379, 0.84, 20.871], [4.598, 1.796, 14.917], [6.513, 2.583, 21.162], [10.32, 4.13, 18.524], [1.261, 9.59, 21.157], [9.017, 2.914, 17.734], [4.849, 8.182, 18.602], [10.392, 9.59, 22.632], [1.264, 2.589, 21.159], [2.702, 2.59, 22.688], [2.212, 2.942, 15.803], [8.125, 7.832, 15.618], [1.092, 5.926, 18.959], [1.738, 8.075, 12.515], [5.138, 9.586, 22.63], [9.101, 4.334, 22.26], [5.144, 2.586, 22.636], [5.146, 6.09, 22.635], [7.949, 9.586, 22.695], [2.378, 4.339, 20.873], [6.418, 9.578, 18.903], [9.873, 7.278, 18.721], [10.35, 4.335, 20.674], [2.12, 6.066, 17.034], [2.108, 7.167, 15.188], [0.977, 7.917, 14.104], [10.456, 0.809, 12.369], [0.472, 2.405, 11.211], [6.629, 0.916, 16.847], [1.423, 0.596, 16.621], [3.7, 5.477, 15.599], [8.074, 5.584, 13.935], [6.111, 1.102, 15.104], [0.968, 0.876, 14.108], [0.539, 7.564, 17.113]]}, "structure_after_r2SCAN": {"cell_angstrom": [10.5, 10.5, 28.0], "elements": "Si Si O O O O Si Si O Si Si Si O O Si O O O O O Si Si Si O Si Si O O Si Si O Si O O O O O Si Si O O O O O O O O O O O Si O Si O O O Si O O O Si O O O O O O O O Si Si O O O O O Hf Hf Hf O O O Hf O O O O O Hf O Hf O Hf O O O O Hf O O Hf O Hf Hf Hf O O Hf Hf O Hf O O O O O Hf O O O O O Hf Hf Hf O Hf O Hf O O O O O O Hf O O O O O Hf O Hf O V O Mg O O O O V Mg O", "tags": "11101110100010000010101010011111000100001110011001001010010111100110010111211111121212222121212112221222111211222212111221212112221111222222112111111111111", "positions_angstrom": [[10.458, 10.345, 11.122], [8.151, 1.012, 9.257], [1.959, 5.751, 9.661], [2.651, 1.291, 7.301], [2.189, 2.208, 13.148], [9.949, 8.845, 11.438], [3.486, 8.343, 12.5], [8.625, 1.405, 6.192], [8.902, 6.381, 11.51], [2.862, 2.906, 7.232], [1.826, 6.92, 8.585], [10.411, 3.842, 6.142], [4.061, 6.841, 12.379], [6.499, 3.457, 7.465], [7.624, 4.631, 7.509], [4.256, 3.054, 6.31], [7.015, 5.874, 6.685], [8.949, 10.359, 5.769], [7.872, 8.233, 12.964], [7.37, 8.236, 5.644], [8.595, 7.962, 11.538], [3.783, 0.12, 7.339], [2.936, 4.53, 9.973], [3.461, 9.398, 6.308], [7.713, 7.304, 14.306], [7.291, 8.768, 8.85], [8.755, 1.414, 7.835], [3.689, 7.844, 17.486], [1.137, 4.032, 15.27], [8.488, 3.726, 10.096], [9.218, 6.055, 18.603], [4.771, 5.445, 12.039], [2.096, 7.242, 5.439], [6.136, 8.044, 7.96], [7.091, 1.838, 5.706], [4.074, 4.312, 13.035], [9.135, 4.276, 7.055], [0.604, 6.722, 5.926], [6.324, 7.329, 6.496], [3.176, 3.6, 8.69], [10.457, 2.912, 15.065], [10.353, 7.237, 14.184], [7.565, 2.361, 9.906], [7.843, 4.937, 9.073], [9.776, 2.42, 5.56], [7.562, 8.176, 10.31], [1.686, 8.318, 9.373], [1.421, 3.504, 6.725], [3.222, 7.095, 7.761], [10.034, 3.394, 9.946], [3.409, 7.758, 6.283], [8.639, 8.682, 7.891], [7.944, 5.38, 12.369], [4.869, 7.239, 5.774], [3.676, 9.143, 11.121], [10.0, 7.893, 5.661], [8.78, 8.806, 6.242], [1.484, 10.534, 10.455], [7.026, 10.352, 9.098], [8.267, 3.956, 11.732], [2.552, 3.718, 12.897], [6.343, 5.582, 12.144], [2.183, 3.794, 11.252], [5.224, 0.85, 7.114], [3.758, 9.966, 8.8], [1.506, 4.655, 13.789], [4.37, 5.001, 10.531], [0.204, 5.249, 5.305], [0.657, 6.54, 7.543], [2.654, 9.51, 9.914], [5.748, 2.313, 6.593], [9.419, 0.428, 10.054], [6.726, 10.376, 14.687], [3.785, 4.98, 17.962], [8.221, 3.031, 22.716], [0.788, 9.78, 14.878], [8.837, 2.471, 16.146], [5.667, 4.877, 18.556], [4.34, 3.876, 16.079], [9.165, 9.247, 17.959], [6.512, 3.058, 19.152], [2.971, 6.536, 22.71], [7.676, 9.656, 16.618], [10.662, 3.034, 22.659], [4.102, 10.439, 18.701], [8.223, 6.53, 22.711], [2.964, 10.035, 22.714], [10.616, 8.287, 20.702], [9.367, 8.283, 22.289], [1.474, 3.034, 19.045], [6.78, 10.031, 21.189], [4.184, 2.337, 17.716], [9.368, 1.28, 22.291], [5.832, 8.823, 16.728], [7.894, 4.778, 20.9], [6.148, 7.086, 14.606], [9.297, 0.571, 16.21], [4.114, 1.282, 22.289], [5.366, 1.281, 20.704], [7.896, 1.279, 20.903], [4.554, 7.781, 15.385], [5.367, 8.28, 20.702], [4.114, 8.284, 22.286], [4.117, 4.783, 22.291], [5.677, 1.33, 18.572], [6.184, 4.254, 16.766], [0.78, 5.04, 16.549], [1.531, 6.536, 21.183], [2.463, 1.332, 18.398], [6.216, 6.737, 18.98], [6.781, 6.53, 21.188], [7.895, 8.282, 20.901], [5.366, 4.782, 20.706], [10.618, 1.282, 20.703], [1.308, 10.176, 18.912], [10.663, 6.535, 22.656], [0.439, 9.978, 16.938], [7.568, 2.544, 14.559], [4.091, 8.979, 13.846], [2.644, 8.287, 20.895], [2.646, 1.286, 20.898], [4.833, 2.15, 14.91], [6.78, 3.028, 21.189], [10.553, 4.535, 18.554], [1.528, 10.036, 21.184], [9.256, 3.276, 17.84], [5.114, 8.61, 18.627], [10.659, 10.036, 22.658], [1.531, 3.035, 21.186], [2.969, 3.035, 22.715], [2.466, 3.332, 15.777], [8.299, 8.123, 15.584], [1.354, 6.335, 19.002], [1.854, 8.228, 12.624], [5.405, 10.031, 22.657], [9.368, 4.78, 22.286], [5.411, 3.031, 22.663], [5.413, 6.535, 22.662], [8.216, 10.032, 22.722], [2.645, 4.784, 20.9], [6.673, 10.007, 18.931], [10.147, 7.704, 18.751], [10.617, 4.781, 20.701], [2.39, 6.416, 17.107], [2.336, 7.461, 15.258], [1.137, 8.157, 14.223], [10.498, 0.897, 12.34], [0.596, 2.496, 11.24], [6.852, 1.299, 16.808], [1.652, 1.012, 16.688], [3.945, 5.811, 15.651], [8.207, 5.759, 13.936], [6.353, 1.46, 15.043], [0.923, 1.128, 14.093], [0.828, 7.986, 17.166]]}, "run_times": ["melt and quench of 2 cells with the learned potential PET-MAD, 64 runs (155 atoms): 1,816 to 5,618 s each on 4 vCPUs (AMD EPYC, Intel Xeon).", "r²SCAN relaxation, 128 runs (155 atoms): 90 to 798 s each on 16 vCPUs (AMD EPYC, Intel Xeon).", "HSE06 single point, 4 runs (155 atoms): 434 to 780 s each on 16 vCPUs (AMD EPYC)."]}